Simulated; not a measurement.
{"formula": "Sr2Ir3", "space_group": "Cmce", "property": "Bader charges", "method": {"name": "r²SCAN, with Bader's analysis of the density", "program": "our DFT code", "known_error": "In our tests on over 100 crystals, our DFT code's and VASP's mean charges of an element differed by 0.01 e in the median, and by about 0.3 e at most, in perchlorates, where our DFT code's match a calculation with all the electrons."}, "notes": ["Sites are numbered by element in the order of the structure's list, and are given only where an element's atoms differ by 0.05 e or more.", "A Bader charge is not an oxidation state: in a salt it's usually smaller, and in an alloy it also counts how the atoms share the space.", "Our own script averages the atoms' charges, and gives any maximum of the density on a bond between two like atoms of a non-metal or metalloid to those atoms.", "Electrons between the atoms, as in an electride, count as an atom's unless the density has a maximum there.", "The values leave out spin–orbit coupling."], "values": {"mean_charges_e": {"Sr": 1.35, "Ir": -0.9}, "charges_of_unlike_sites_e": {"Ir1": -0.86, "Ir2": -0.92}, "mean_basin_volumes_Å3": {"Sr": 18.5, "Ir": 25.6}}, "structure": {"cell": {"a": 5.172, "b": 10.775, "c": 8.166}, "sites": [["Sr", "8f", 0, 0.156, 0.4047], ["Ir", "4a", 0, 0, 0], ["Ir", "8e", 0.25, 0.4141, 0.25]], "relaxed_in": "r²SCAN", "starting_structure": "a calculated one from the Alexandria database"}, "ground_state": {"method": "r²SCAN", "program": "our DFT code", "energy_above_hull_meV_per_atom": 41, "magnetic_order": "none"}, "run_times": {"this_property": ["Our DFT code, r²SCAN single point with Bader charges (10 atoms, 400 k-points): 30 s on 4 vCPUs (AMD EPYC)."]}}